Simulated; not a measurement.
{"formula": "C18H10N4O4Zn", "space_group": "P-1", "property": "spin–orbit splittings at the band edges", "method": {"name": "r²SCAN with spin–orbit coupling", "program": "dft", "known_error": "In our tests on 11 semiconductors with no atom heavier than tellurium, r²SCAN's split-off energies were typically 5% under the measured ones (in Carrier and Wei, arXiv:cond-mat/0403409), while its gaps are usually too narrow, and its spin splittings have had only one test against measurement (Sakano et al., arXiv:1205.3005)."}, "notes": ["The bands, and so the gap, were made self-consistent with spin–orbit coupling, with no atom moved.", "The crystal has an inversion, which with time reversal keeps every level twofold, so no band's spins are split.", "Coordinates of k are in the reciprocal axes of the conventional cell.", "The remaining notes are on the crystal's structure and ground state.", "The gap in r²SCAN+rVV10 is typically 20 to 30% too narrow, by our tests."], "structure": {"cell": {"a": 6.723, "b": 8.158, "c": 14.003, "alpha": 103.33, "beta": 97.67, "gamma": 95.42}, "sites": [["Zn", "2i", 0.1216, 0.5028, 0.403], ["C", "2i", 0.0048, 0.5962, 0.8065], ["C", "2i", 0.024, 0.0834, 0.518], ["C", "2i", 0.0232, 0.2022, 0.4525], ["C", "2i", 0.0392, 0.7175, 0.9868], ["C", "2i", 0.0765, 0.8294, 0.1533], ["C", "2i", 0.099, 0.0929, 0.8607], ["C", "2i", 0.1125, 0.6175, 0.9023], ["C", "2i", 0.1382, 0.2053, 0.0273], ["C", "2i", 0.1786, 0.327, 0.2078], ["C", "2i", 0.2371, 0.4351, 0.736], ["C", "2i", 0.2486, 0.2268, 0.1265], ["C", "2i", 0.2879, 0.5391, 0.9124], ["C", "2i", 0.3504, 0.4461, 0.829], ["C", "2i", 0.3901, 0.7866, 0.4066], ["C", "2i", 0.4222, 0.1492, 0.1462], ["C", "2i", 0.4391, 0.2813, 0.3193], ["C", "2i", 0.4835, 0.8236, 0.7569], ["C", "2i", 0.506, 0.9566, 0.4541], ["O", "2i", 0.0405, 0.8458, 0.6373], ["O", "2i", 0.0969, 0.3593, 0.4978], ["O", "2i", 0.3113, 0.7065, 0.4649], ["O", "2i", 0.3713, 0.733, 0.3151], ["N", "2i", 0.0687, 0.5067, 0.7251], ["N", "2i", 0.1453, 0.7352, 0.0778], ["N", "2i", 0.2062, 0.1094, 0.9495], ["N", "2i", 0.2746, 0.3539, 0.3017], ["H", "2i", 0.0651, 0.1353, 0.5976], ["H", "2i", 0.1483, 0.0153, 0.7966], ["H", "2i", 0.162, 0.8437, 0.2269], ["H", "2i", 0.2849, 0.3684, 0.6684], ["H", "2i", 0.3702, 0.5558, 0.9866], ["H", "2i", 0.3485, 0.8784, 0.7371], ["H", "2i", 0.4035, -0.0118, 0.5919], ["H", "2i", 0.4795, 0.0691, 0.0856], ["H", "2i", 0.4854, 0.3832, 0.8323], ["H", "2i", 0.5119, 0.3054, 0.3962]], "relaxed_in": "r²SCAN+rVV10", "starting_structure": "a measured one from the Crystallography Open Database"}, "values": {"r²SCAN_gap_without_the_coupling_eV": 2.57, "r²SCAN_gap_with_the_coupling_eV": 2.57, "valence_top_at": "zone-boundary point k = (0.5, −0.5, 0)", "conduction_bottom_at": "zone-boundary point k = (0.5, 0, −0.5)", "valence_spin_splitting_meV": 0, "valence_spin_splitting_coefficient_α_eV_Å": 0, "conduction_spin_splitting_meV": 0, "conduction_spin_splitting_coefficient_α_eV_Å": 0}, "ground_state": {"method": "r²SCAN+rVV10", "program": "dft", "energy_above_hull_meV_per_atom": 223, "magnetic_order": "none"}, "notes_on_the_results": {"notes": ["Without the coupling, neither edge is a threefold level that lies clear of the other bands, so no split-off energy is given.", "The remaining notes are on the crystal's structure and ground state.", "Its volume ends 8% smaller than in the measured structure from which it began. The calculation leaves out thermal and zero-point expansion."]}, "run_times": {"this_property": ["r²SCAN single point, 2 runs (74 atoms): 9 s (18 k-points) and 28 s (64 k-points) on 16 vCPUs (AMD EPYC).", "r²SCAN single point with band energies, 2 runs (74 atoms, 18 k-points): 28 s (bands at 46 k-points) and 37 s (bands at 94 k-points) on 16 vCPUs (AMD EPYC).", "r²SCAN+SOC single point with band energies (74 atoms, 18 k-points, with a search for the band edges over many further k-points): 53 s on 16 vCPUs (AMD EPYC).", "Together these used 41 vCPU-minutes."]}}